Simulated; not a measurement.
{"series": "XPS lines: Interstitial O at the interface, for amorphous SiO₂ between electrodes, by the electrode", "what_changes": "the electrode. The atom with the hole differs too, as each member says", "about": "These values are gathered from the members' own records, and the series may have further members that aren't given here. A pair of members is compared in the methods that have both. The methods disagree on it if two put it in opposite orders, each by more than any stated margin, and it's otherwise too close to tell if one is within that margin. Signs are counted likewise. A percentage is null where the mean size is within the margin. Agreement between methods doesn't show that they're right.", "quantities": [{"quantity": "the change that the defect makes in an atom's O 1s binding energy, in eV", "methods_and_checks": ["XPS binding energies by ΔSCF in VASP 6.6.1, with plane waves to 420 eV and PAW potentials, in the meta-GGA r²SCAN, the meta-GGA LAK and the GGA PBEsol, each self-consistent. A binding energy is the total energy with one core electron taken from one atom, less the ground state's, with the atoms held. The valence electrons relax about the hole. The hole is spherical and has no spin, and the other core electrons are frozen, so there are no multiplets, spin–orbit splittings, satellites or widths. The structures were relaxed beforehand in our DFT code's r²SCAN. The runs have the one k-point (¼, ¼, 0), 0.2 eV of Gaussian smearing and no spin. The electron goes to the Fermi level, so the cell stays neutral. The hole's periodic images are removed by this study's own model of a Gaussian charge between grounded plates, with the oxide's calculated optical permittivity. The metal's electrons screen the hole, partly on its own atom, whose gain is counted in the bands within about 1 eV of the Fermi level. Holes are made only in the metal and within about 5.5 Å of it, since in so small a cell a further one and its images can pull the oxide's conduction band down to the Fermi level. The defect has the lowest form that a search found near its site, from starts that were built by rule or proposed by learned potentials. It's named as it was built, and its bonds show what it became. Only a few of the added and near atoms have a hole. Most near ones were picked for a bond to an added atom or for the largest change of their potential in our DFT code, so they aren't typical. The Fermi level sets its charge. Its own images are removed by that model too, with the static permittivity and a charge that is fitted to the far atoms' levels. Each binding energy is calculated as a difference from the same line in a gas, and put on an absolute scale by the measured O 1s at 539.9 eV in H₂O (as given in Huang, J. Chem. Theory Comput., 20, 7990, 2024). A shift uses no measured value. Against measurements, this study's HSE06 values (r²SCAN's at metals) were off on average by 0.32 eV (28.4%) in 55 shifts of atoms at interfaces or defects (with the right sign in 50 of the 51 of 0.3 eV or more), 0.33 eV (12.1%) in 16 shifts between layers (with the right sign in 16 of the 16 of 0.3 eV or more) and 0.42 eV (42% of a typical shift of 1 eV) in 38 lines counted from another element's or from a metal's Fermi level. Our marks are 25% with nine right signs in ten for each of the first two groups, and 0.5 eV for the third. By those, the first misses. Without GeO₂'s values, whose miss led us to change Ge's PAW file, the first group was 0.29 eV (26.6%) off, and the first misses. 49 more measured values have no calculated one. A measured peak's assignment to a bonding is itself often inferred, and some were measured on another shell, as Ga's and Ge's 3d. Of the shifts in the first two groups, O's 12 were 0.50 eV (32.1%) off. As a test of the frozen core, HSE06's shifts between gas molecules were set against all-electron ΔSCF in PySCF: O 1s was, on average over 15 shifts, 0.02 eV (1%) off. Each value is one atom's, in one small model, and atoms of one bonding differ by a few tenths of an eV in a glass. The core is frozen but for the hole."], "members": [{"member": "TiN(001) with 1.7 more O per nm²: interstitial O, 1.8 Å into the amorphous SiO₂ from the electrode's outer plane at interface 2: O222, 2.5 Å from the defect's centre, with bonds to two Si", "r²SCAN": -0.04, "LAK": -0.03, "PBEsol": -0.03}, {"member": "TiN(001) with 1.7 more O per nm²: interstitial O, 2.0 Å into the amorphous SiO₂ from the electrode's outer plane at interface 1: O142, 2.6 Å from the defect's centre, with bonds to two Si", "r²SCAN": -1.34, "LAK": -1.34, "PBEsol": -1.22}, {"member": "W(110) with 1.8 more O per nm²: interstitial O, 1.2 Å outside the electrode's outer plane at interface 1: O146, 2.8 Å from the defect's centre, with bonds to three W and one Si", "r²SCAN": -0.13, "LAK": -0.13, "PBEsol": -0.12}], "agreement": {"margin": 0.1, "all methods": {"on_each_member's_sign": {"agree": 2, "disagree": 0, "too_close_to_tell": 1}, "on_each_pair's_order": {"agree": 2, "disagree": 0, "too_close_to_tell": 1}}, "LAK against r²SCAN": {"on_each_member's_sign": {"agree": 2, "disagree": 0, "too_close_to_tell": 1}, "on_each_pair's_order": {"agree": 2, "disagree": 0, "too_close_to_tell": 1}, "mean_difference": 0.00333, "mean_absolute_difference_as_percent_of_the_mean_size": 0.7, "mean_absolute_difference_in_changes_between_members_as_percent_of_their_mean_size": 0.8}, "PBEsol against r²SCAN": {"on_each_member's_sign": {"agree": 2, "disagree": 0, "too_close_to_tell": 1}, "on_each_pair's_order": {"agree": 2, "disagree": 0, "too_close_to_tell": 1}, "mean_difference": 0.0467, "mean_absolute_difference_as_percent_of_the_mean_size": 9.3, "mean_absolute_difference_in_changes_between_members_as_percent_of_their_mean_size": 8.5}}}, {"quantity": "the added atom's O 1s binding energy from the Fermi level, in eV", "methods_and_checks": ["XPS binding energies by ΔSCF in VASP 6.6.1, with plane waves to 420 eV and PAW potentials, in the meta-GGA r²SCAN, the meta-GGA LAK and the GGA PBEsol, each self-consistent. A binding energy is the total energy with one core electron taken from one atom, less the ground state's, with the atoms held. The valence electrons relax about the hole. The hole is spherical and has no spin, and the other core electrons are frozen, so there are no multiplets, spin–orbit splittings, satellites or widths. The structures were relaxed beforehand in our DFT code's r²SCAN. The runs have the one k-point (¼, ¼, 0), 0.2 eV of Gaussian smearing and no spin. The electron goes to the Fermi level, so the cell stays neutral. The hole's periodic images are removed by this study's own model of a Gaussian charge between grounded plates, with the oxide's calculated optical permittivity. The metal's electrons screen the hole, partly on its own atom, whose gain is counted in the bands within about 1 eV of the Fermi level. Holes are made only in the metal and within about 5.5 Å of it, since in so small a cell a further one and its images can pull the oxide's conduction band down to the Fermi level. The defect has the lowest form that a search found near its site, from starts that were built by rule or proposed by learned potentials. It's named as it was built, and its bonds show what it became. Only a few of the added and near atoms have a hole. Most near ones were picked for a bond to an added atom or for the largest change of their potential in our DFT code, so they aren't typical. The Fermi level sets its charge. Its own images are removed by that model too, with the static permittivity and a charge that is fitted to the far atoms' levels. Each binding energy is calculated as a difference from the same line in a gas, and put on an absolute scale by the measured O 1s at 539.9 eV in H₂O (as given in Huang, J. Chem. Theory Comput., 20, 7990, 2024). A shift uses no measured value. Against measurements, this study's HSE06 values (r²SCAN's at metals) were off on average by 0.32 eV (28.4%) in 55 shifts of atoms at interfaces or defects (with the right sign in 50 of the 51 of 0.3 eV or more), 0.33 eV (12.1%) in 16 shifts between layers (with the right sign in 16 of the 16 of 0.3 eV or more) and 0.42 eV (42% of a typical shift of 1 eV) in 38 lines counted from another element's or from a metal's Fermi level. Our marks are 25% with nine right signs in ten for each of the first two groups, and 0.5 eV for the third. By those, the first misses. Without GeO₂'s values, whose miss led us to change Ge's PAW file, the first group was 0.29 eV (26.6%) off, and the first misses. 49 more measured values have no calculated one. A measured peak's assignment to a bonding is itself often inferred, and some were measured on another shell, as Ga's and Ge's 3d. Of the shifts in the first two groups, O's 12 were 0.50 eV (32.1%) off. As a test of the frozen core, HSE06's shifts between gas molecules were set against all-electron ΔSCF in PySCF: O 1s was, on average over 15 shifts, 0.02 eV (1%) off. Each value is one atom's, in one small model, and atoms of one bonding differ by a few tenths of an eV in a glass. The core is frozen but for the hole."], "members": [{"member": "TiN(001) with 1.7 more O per nm²: interstitial O, 1.8 Å into the amorphous SiO₂ from the electrode's outer plane at interface 2: O267, added, with bonds to one Si and one Ti", "r²SCAN": 530.56, "LAK": 530.63, "PBEsol": 530.59}, {"member": "TiN(001) with 1.7 more O per nm²: interstitial O, 2.0 Å into the amorphous SiO₂ from the electrode's outer plane at interface 1: O267, added, with bonds to one Si and one Ti", "r²SCAN": 529.9, "LAK": 529.93, "PBEsol": 529.99}, {"member": "W(110) with 1.8 more O per nm²: interstitial O, 1.2 Å outside the electrode's outer plane at interface 1: O211, added, with bonds to three W", "r²SCAN": 530.43, "LAK": 530.33, "PBEsol": 530.71}], "agreement": {"margin": 0.1, "all methods": {"on_each_member's_sign": {"agree": 3, "disagree": 0}, "on_each_pair's_order": {"agree": 2, "disagree": 1}}, "LAK against r²SCAN": {"on_each_member's_sign": {"agree": 3, "disagree": 0}, "on_each_pair's_order": {"agree": 3, "disagree": 0}, "mean_difference": 0.0, "mean_absolute_difference_as_percent_of_the_mean_size": 0.0, "mean_absolute_difference_in_changes_between_members_as_percent_of_their_mean_size": 25.8}, "PBEsol against r²SCAN": {"on_each_member's_sign": {"agree": 3, "disagree": 0}, "on_each_pair's_order": {"agree": 2, "disagree": 1}, "mean_difference": 0.133, "mean_absolute_difference_as_percent_of_the_mean_size": 0.0, "mean_absolute_difference_in_changes_between_members_as_percent_of_their_mean_size": 37.9}}}, {"quantity": "the change that the defect makes in an atom's Si 2p binding energy, in eV", "methods_and_checks": ["XPS binding energies by ΔSCF in VASP 6.6.1, with plane waves to 420 eV and PAW potentials, in the meta-GGA r²SCAN, the meta-GGA LAK and the GGA PBEsol, each self-consistent. A binding energy is the total energy with one core electron taken from one atom, less the ground state's, with the atoms held. The valence electrons relax about the hole. The hole is spherical and has no spin, and the other core electrons are frozen, so there are no multiplets, spin–orbit splittings, satellites or widths. The structures were relaxed beforehand in our DFT code's r²SCAN. The runs have the one k-point (¼, ¼, 0), 0.2 eV of Gaussian smearing and no spin. The electron goes to the Fermi level, so the cell stays neutral. The hole's periodic images are removed by this study's own model of a Gaussian charge between grounded plates, with the oxide's calculated optical permittivity. The metal's electrons screen the hole, partly on its own atom, whose gain is counted in the bands within about 1 eV of the Fermi level. Holes are made only in the metal and within about 5.5 Å of it, since in so small a cell a further one and its images can pull the oxide's conduction band down to the Fermi level. The defect has the lowest form that a search found near its site, from starts that were built by rule or proposed by learned potentials. It's named as it was built, and its bonds show what it became. Only a few of the added and near atoms have a hole. Most near ones were picked for a bond to an added atom or for the largest change of their potential in our DFT code, so they aren't typical. The Fermi level sets its charge. Its own images are removed by that model too, with the static permittivity and a charge that is fitted to the far atoms' levels. Each binding energy is calculated as a difference from the same line in a gas, and put on an absolute scale by the measured Si 2p at 107.3 eV in SiH₄ (as given in Ozaki, arXiv:1607.05544, 2016). A shift uses no measured value. Against measurements, this study's HSE06 values (r²SCAN's at metals) were off on average by 0.32 eV (28.4%) in 55 shifts of atoms at interfaces or defects (with the right sign in 50 of the 51 of 0.3 eV or more), 0.33 eV (12.1%) in 16 shifts between layers (with the right sign in 16 of the 16 of 0.3 eV or more) and 0.42 eV (42% of a typical shift of 1 eV) in 38 lines counted from another element's or from a metal's Fermi level. Our marks are 25% with nine right signs in ten for each of the first two groups, and 0.5 eV for the third. By those, the first misses. Without GeO₂'s values, whose miss led us to change Ge's PAW file, the first group was 0.29 eV (26.6%) off, and the first misses. 49 more measured values have no calculated one. A measured peak's assignment to a bonding is itself often inferred, and some were measured on another shell, as Ga's and Ge's 3d. Of the shifts in the first two groups, Si's 36 were 0.20 eV (10.8%) off. As a test of the frozen core, HSE06's shifts between gas molecules were set against all-electron ΔSCF in PySCF: Si 2p was, on average over 5 shifts, 0.26 eV (12%) too large. Each value is one atom's, in one small model, and atoms of one bonding differ by a few tenths of an eV in a glass. The core is frozen but for the hole."], "members": [{"member": "TiN(001) with 1.7 more O per nm²: interstitial O, 1.8 Å into the amorphous SiO₂ from the electrode's outer plane at interface 2: Si192, bonded to the added O, with bonds to four O", "r²SCAN": 0.13, "LAK": 0.16, "PBEsol": 0.1}, {"member": "TiN(001) with 1.7 more O per nm²: interstitial O, 2.0 Å into the amorphous SiO₂ from the electrode's outer plane at interface 1: Si259, bonded to the added O, with bonds to five O and one N", "r²SCAN": -0.16, "LAK": -0.17, "PBEsol": -0.18}], "agreement": {"margin": 0.1, "all methods": {"on_each_member's_sign": {"agree": 1, "disagree": 0, "too_close_to_tell": 1}, "on_each_pair's_order": {"agree": 1, "disagree": 0}}, "LAK against r²SCAN": {"on_each_member's_sign": {"agree": 2, "disagree": 0}, "on_each_pair's_order": {"agree": 1, "disagree": 0}, "mean_difference": 0.01, "mean_absolute_difference_as_percent_of_the_mean_size": 13.8, "mean_absolute_difference_in_changes_between_members_as_percent_of_their_mean_size": 13.8}, "PBEsol against r²SCAN": {"on_each_member's_sign": {"agree": 1, "disagree": 0, "too_close_to_tell": 1}, "on_each_pair's_order": {"agree": 1, "disagree": 0}, "mean_difference": -0.025, "mean_absolute_difference_as_percent_of_the_mean_size": 17.2, "mean_absolute_difference_in_changes_between_members_as_percent_of_their_mean_size": 3.4}}}, {"quantity": "the change that the defect makes in an atom's Ti 2p binding energy, in eV", "methods_and_checks": ["XPS binding energies by ΔSCF in VASP 6.6.1, with plane waves to 420 eV and PAW potentials, in the meta-GGA r²SCAN, the meta-GGA LAK and the GGA PBEsol, each self-consistent. A binding energy is the total energy with one core electron taken from one atom, less the ground state's, with the atoms held. The valence electrons relax about the hole. The hole is spherical and has no spin, and the other core electrons are frozen, so there are no multiplets, spin–orbit splittings, satellites or widths. The structures were relaxed beforehand in our DFT code's r²SCAN. The runs have the one k-point (¼, ¼, 0), 0.2 eV of Gaussian smearing and no spin. The electron goes to the Fermi level, so the cell stays neutral. The hole's periodic images are removed by this study's own model of a Gaussian charge between grounded plates, with the oxide's calculated optical permittivity. The metal's electrons screen the hole, partly on its own atom, whose gain is counted in the bands within about 1 eV of the Fermi level. Holes are made only in the metal and within about 5.5 Å of it, since in so small a cell a further one and its images can pull the oxide's conduction band down to the Fermi level. The defect has the lowest form that a search found near its site, from starts that were built by rule or proposed by learned potentials. It's named as it was built, and its bonds show what it became. Only a few of the added and near atoms have a hole. Most near ones were picked for a bond to an added atom or for the largest change of their potential in our DFT code, so they aren't typical. The Fermi level sets its charge. Its own images are removed by that model too, with the static permittivity and a charge that is fitted to the far atoms' levels. Each binding energy is calculated as a difference from the same line in a gas, and put on an absolute scale by the measured Ti 2p₃/₂ at 465.4 eV in TiCl₄ (as given in Kahk, Faraday Discuss., 236, 364, 2022). A shift uses no measured value. Against measurements, this study's HSE06 values (r²SCAN's at metals) were off on average by 0.32 eV (28.4%) in 55 shifts of atoms at interfaces or defects (with the right sign in 50 of the 51 of 0.3 eV or more), 0.33 eV (12.1%) in 16 shifts between layers (with the right sign in 16 of the 16 of 0.3 eV or more) and 0.42 eV (42% of a typical shift of 1 eV) in 38 lines counted from another element's or from a metal's Fermi level. Our marks are 25% with nine right signs in ten for each of the first two groups, and 0.5 eV for the third. By those, the first misses. Without GeO₂'s values, whose miss led us to change Ge's PAW file, the first group was 0.29 eV (26.6%) off, and the first misses. 49 more measured values have no calculated one. A measured peak's assignment to a bonding is itself often inferred, and some were measured on another shell, as Ga's and Ge's 3d. As a test of the frozen core, HSE06's shifts between gas molecules were set against all-electron ΔSCF in PySCF: Ti 2p was, in one shift, 0.29 eV (7%) too large. Each value is one atom's, in one small model, and atoms of one bonding differ by a few tenths of an eV in a glass. The core is frozen but for the hole."], "members": [{"member": "TiN(001) with 1.7 more O per nm²: interstitial O, 1.8 Å into the amorphous SiO₂ from the electrode's outer plane at interface 2: Ti20, bonded to the added O, with bonds to five N and one O", "r²SCAN": 0.6, "LAK": 0.63, "PBEsol": 0.53}, {"member": "TiN(001) with 1.7 more O per nm²: interstitial O, 2.0 Å into the amorphous SiO₂ from the electrode's outer plane at interface 1: Ti124, bonded to the added O, with bonds to five N and one O", "r²SCAN": 0.79, "LAK": 0.81, "PBEsol": 0.7}], "agreement": {"margin": 0.1, "all methods": {"on_each_member's_sign": {"agree": 2, "disagree": 0}, "on_each_pair's_order": {"agree": 1, "disagree": 0}}, "LAK against r²SCAN": {"on_each_member's_sign": {"agree": 2, "disagree": 0}, "on_each_pair's_order": {"agree": 1, "disagree": 0}, "mean_difference": 0.025, "mean_absolute_difference_as_percent_of_the_mean_size": 3.6, "mean_absolute_difference_in_changes_between_members_as_percent_of_their_mean_size": 5.3}, "PBEsol against r²SCAN": {"on_each_member's_sign": {"agree": 2, "disagree": 0}, "on_each_pair's_order": {"agree": 1, "disagree": 0}, "mean_difference": -0.08, "mean_absolute_difference_as_percent_of_the_mean_size": 11.5, "mean_absolute_difference_in_changes_between_members_as_percent_of_their_mean_size": 10.5}}}]}